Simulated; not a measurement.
{"formula": "AgMnTe3", "space_group": "R-3", "property": "band gap", "method": {"name": "HSE06, without phonons or spin–orbit coupling", "program": "dft", "known_error": "In our tests HSE06 left no gap in two magnets that are measured to have one of about 1 eV or more."}, "notes": ["The calculation keeps the crystal's symmetry, so it could miss a gap that needs orbitals or charges to order, or atoms to pair.", "The remaining notes are on the crystal's structure and ground state.", "r²SCAN+rVV10 can give a metal moments that are too large, or that the real one lacks, and can choose the wrong order."], "structure": {"cell": {"a": 7.116, "c": 17.97}, "sites": [["Ag", "6c", 0, 0, 0.135], ["Mn", "6c", 0, 0, 0.336], ["Te", "18f", 0.0041, 0.3699, 0.9185]], "relaxed_in": "r²SCAN+rVV10", "starting_structure": "a calculated one from the Alexandria database"}, "values": {"band_gap_eV": 0.0}, "ground_state": {"method": "r²SCAN+rVV10", "program": "dft", "energy_above_hull_meV_per_atom": 91, "band_gap_eV": 0.0, "band_gap_with_spin_orbit_eV": 0.0, "magnetic_order": "ferromagnetic"}, "notes_on_the_results": {"notes": ["Neither spin has a gap at the Fermi level in HSE06."]}, "run_times": {"this_property": ["HSE06 single point with band energies, 2 runs (10 atoms, 4×4×4 k-mesh, bands at 5 k-points, spin-polarised): 1.9 to 2.8 min each on 16 vCPUs (Intel Xeon).", "PBEsol+U single point, 2 runs (10 atoms, 2×2×2 k-mesh, spin-polarised): 6 to 9 s each on 4 vCPUs (Intel Xeon).", "PBEsol+U search for the lowest filling of the orbitals (10 atoms, 2×2×2 k-mesh, spin-polarised, light settings): 8 s on 4 vCPUs (Intel Xeon).", "Together these used 77 vCPU-minutes."]}}